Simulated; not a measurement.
{"formula": "Ca2FeAuN", "space_group": "P4/mmm", "property": "band gap", "method": {"name": "HSE06, without phonons or spin–orbit coupling", "program": "dft", "known_error": "In our tests HSE06 left no gap in two magnets that are measured to have one of about 1 eV or more."}, "notes": ["The calculation keeps the crystal's symmetry, so it could miss a gap that needs orbitals or charges to order, or atoms to pair.", "The remaining notes are on the crystal's structure and ground state.", "r²SCAN can give a metal moments that are too large, or that the real one lacks, and can choose the wrong order.", "r²SCAN puts the magnetic metals Cr, Fe and Co too low in energy beside many of their compounds, so this crystal's energy above the hull may be too high."], "values": {"band_gap_eV": 0.0}, "structure": {"cell": {"a": 5.023, "c": 3.654}, "sites": [["Ca", "2e", 0, 0.5, 0.5], ["Fe", "1a", 0, 0, 0], ["Au", "1c", 0.5, 0.5, 0], ["N", "1b", 0, 0, 0.5]], "relaxed_in": "r²SCAN", "starting_structure": "a calculated one from the Alexandria database"}, "ground_state": {"method": "r²SCAN", "program": "dft", "energy_above_hull_meV_per_atom": 52, "band_gap_eV": 0.0, "band_gap_with_spin_orbit_eV": 0.0, "magnetic_order": "antiferromagnetic"}, "run_times": {"this_property": ["HSE06 single point with band energies (10 atoms, 5×5×5 k-mesh, bands at 5 k-points, spin-polarised): 2.2 min on 16 vCPUs (Intel Xeon).", "PBEsol+U single point, 2 runs (10 atoms, 16 k-points, spin-polarised): 9 to 11 s each on 4 vCPUs (Intel Xeon).", "PBEsol+U search for the lowest filling of the orbitals (10 atoms, 16 k-points, spin-polarised, light settings): 15 s on 4 vCPUs (Intel Xeon).", "HSE06 single point with band energies (10 atoms, 5×5×5 k-mesh, bands at 5 k-points, spin-polarised): 1.9 min on 16 vCPUs (AMD EPYC).", "Together these used 68 vCPU-minutes."]}}